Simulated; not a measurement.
{"formula": "Sc5Co2Pd", "space_group": "I4/mcm", "property": "relaxed structure and formation energy", "method": {"name": "r²SCAN", "program": "dft", "known_error": "On magnetic metals in our tests, it missed measured formation enthalpies by 0.08 eV per atom and volumes by 2% on average. Its competing phases and elements may have used any of our builds. Put on one zero, their energies agreed within 0.13 meV per atom in nine of ten, but about one magnetic run in fifty ended in another state."}, "notes": ["A learned potential took the relaxation's first steps, and DFT finished it. No distortion of lower symmetry was looked for, except any that an order of spins or orbitals brings, so the crystal may be unstable against one.", "The hull is built from a list of measured and predicted phases of these elements, in the same method. Most of those were relaxed by a learned potential and then loosely by DFT, which in a few left the potential's cell as it was.", "In our tests the cohesive energies of 22 transition metals missed by 0.4 eV per atom on average, and a compound carries its elements' errors in proportion.", "The states at the Fermi level are averaged over about 0.1 eV.", "A label such as Sc1 counts that element's sites, in the structure's order.", "The formation energy is relative to hcp Sc (ferromagnetic in r²SCAN, unlike the real metal; the moments lower that metal by about 40 meV per Sc atom), ferromagnetic fcc Co (lower in r²SCAN than its usual form) and fcc Pd (ferromagnetic in r²SCAN, unlike the real metal; the moments lower that metal by about 10 meV per Pd atom).", "Our list of phases has no other structure of this formula, so none was compared.", "r²SCAN puts the magnetic metals Cr, Fe and Co too low in energy beside many of their compounds, so one that has been made can seem unstable, most of all where that element is among its competing phases. In our tests, the formation energies of CoSb, Co₂P, Zr₂Co, HfCo₂, FeGe, FeSi and Cr₃Si lay about 0.1 to 0.2 eV per atom above measured ones, but those of Pt's alloys with Cr or Fe (CrPt₃, FePt, FePt₃ and Fe₃Pt) lay about as far below."], "caution": "Some of these results are doubtful; see the notes after them.", "structure": {"cell": {"a": 6.694, "c": 13.401}, "sites": [["Sc", "4c", 0, 0, 0], ["Sc", "16l", 0.1754, 0.6754, 0.1403], ["Co", "8h", 0.3836, 0.8836, 0], ["Pd", "4a", 0, 0, 0.25]], "relaxed_in": "r²SCAN", "before_relaxation": {"source": "a calculated one from the Alexandria database", "space_group": "I4/mcm", "cell": {"a": 6.814, "c": 12.905}, "sites": [["Sc", "4c", 0, 0, 0], ["Sc", "16l", 0.1698, 0.6698, 0.1387], ["Co", "8h", 0.3733, 0.8733, 0], ["Pd", "4a", 0, 0, 0.25]]}}, "values": {"formation_energy_eV_per_atom": -0.342, "energy_above_hull_meV_per_atom": 55, "cohesive_energy_eV_per_atom": 4.55, "band_gap_eV": 0.0, "states_at_fermi_level_per_eV_per_atom": 0.73, "unenhanced_sommerfeld_coefficient_mJ_per_K2_per_mol_of_atoms": 1.72, "density_g_per_cm3": 4.97, "volume_Å3_per_atom": 18.77, "magnetic_order": "antiferromagnetic", "kind_of_order_is_decided_in_this_method": false, "net_moment_μB_per_formula_unit": 0.0, "dimensions_of_bonding": 3, "is_polar": false, "nearest_neighbours_Å": {"Co–Co": 2.2, "Sc–Co": 2.68, "Sc–Pd": 2.87}, "neighbours": {"Sc1": "4 Co at 2.68 Å, 8 Sc at 3.10 Å and 2 Pd at 3.35 Å", "Sc2": "3 Co (1 at 2.72 and 2 at 2.74 Å), 2 Pd at 2.87 Å and 8 Sc at 3.10 to 3.49 Å", "Co": "1 Co at 2.20 Å and 8 Sc (2 at 2.68, 2 at 2.72 and 4 at 2.74 Å)", "Pd": "10 Sc (8 at 2.87 and 2 at 3.35 Å)"}, "lowest_mixture_of_other_formulas": [{"formula": "Sc3Co2Pd", "space_group": "P4/mmm", "share_of_atoms": 0.75, "formation_energy_eV_per_atom": -0.53, "structure_is_from": "Alexandria"}, {"formula": "Sc", "share_of_atoms": 0.25}], "energy_above_that_mixture_meV_per_atom": 55}, "notes_on_the_results": {"notes": ["The relaxed crystal is itself among the listed phases, one from Alexandria.", "The magnetic order is undecided, since the lowest states are too close to rank with confidence. DFT often gives a metal weak moments that the real one lacks, so this one's may not be real.", "In its magnetic order, a distortion strains the crystal by up to 0.3%, which is averaged out in the structure that is given."]}, "run_times": {"relaxation_and_ground_state": ["The learned potential PET-OMat, first guess at the structure, which DFT may not use (16 atoms): 8 s on 4 vCPUs (Intel Xeon).", "r²SCAN single point, 5 runs (16 atoms): from 15 s (147 k-points, light settings) to 40 s (147 k-points, spin-polarised, light settings) on 4 vCPUs (AMD EPYC), summing to 2.2 min.", "r²SCAN single point, 8 runs (spin-polarised): from 21 s (16 atoms, 147 k-points, light settings) to 2.4 min (32 atoms, 144 k-points) on 16 vCPUs (AMD EPYC), summing to 8.4 min.", "r²SCAN relaxation, 2 runs: 18 s (16 atoms, 147 k-points, 6 steps) and 5.6 min (32 atoms, 144 k-points, spin-polarised, 11 steps) on 16 vCPUs (AMD EPYC).", "r²SCAN single point, 2 runs (32 atoms, 64 k-points, spin-polarised, light settings): 2.0 to 3.7 min each on 16 vCPUs (AMD EPYC).", "r²SCAN single point with band energies (32 atoms, 144 k-points, bands at 76 k-points, spin-polarised): 4.1 min on 16 vCPUs (AMD EPYC).", "Together these used 6.6 vCPU-hours."]}}